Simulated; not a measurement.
{"formula": "FePO4", "space_group": "P6_422", "property": "magnetocrystalline anisotropy and orbital moments", "method": {"name": "r²SCAN with spin–orbit coupling, in the projected form, by second variation, without the spins' canting", "program": "dft", "known_error": "On insulators with first-row d³ or high-spin d⁵ ions in our tests, it missed the measured anisotropy by up to 0.35 meV per magnetic atom. On eight of those in the DFT code, second variation missed by up to 0.13 meV, which was half of that crystal's measured value, and gave the wrong sign for one with a tiny anisotropy. r²SCAN has no unique form for spins that can tilt. On 60 random magnets with small cells, in the DFT code but with older PAW data and coarser k-meshes, the spin–orbit part in its multicollinear form, which we trust less, differed from the projected form's by a median of 21%, and had the other sign for 6."}, "notes": ["These values belong to the calculated collinear order, which may well not be the real one, and another order would have others.", "In the calculated order, spins are opposed in all of the Fe–Fe pairs at 4.74 Å and in none at 5.33 Å. The real crystal's pattern can be another.", "The anisotropy is for 0 K, and includes the dipolar energy. We haven't tested the orbital moments against measurements.", "The remaining notes are on the crystal's structure and ground state.", "A real form can lie above another if it is made at high pressure or temperature. DFT can also misrank two forms, as r²SCAN puts rutile above anatase, and hcp Co above bcc.", "In our tests on oxides, the gap in r²SCAN with a U missed measured ones by 0.5 eV on average, and was about as often too wide as too narrow.", "r²SCAN+U can choose the wrong magnetic order, or give one to a crystal that really has none."], "caution": "Some of these results are doubtful; see the notes after them.", "structure": {"cell": {"a": 5.327, "c": 11.759}, "sites": [["Fe", "3c", 0.5, 0, 0], ["P", "3d", 0.5, 0, 0.5], ["O", "12k", 0.1867, 0.4225, 0.7589]], "relaxed_in": "r²SCAN+U (U = 2.5 eV on Fe)", "starting_structure": "a calculated one from the Materials Project"}, "values": {"anisotropy_constant_MJ_per_m3": -0.099, "anisotropy_energy_meV_per_magnetic_atom": -0.059, "easy_plane_at_right_angles_to": "c", "direction_is_clear_of_the_known_error": false, "orbital_moments_μB": {"spins along c": {"Fe": 0.014}, "spins along a": {"Fe": 0.014}}}, "ground_state": {"method": "r²SCAN+U", "program": "dft", "energy_above_hull_meV_per_atom": 39, "magnetic_order": "antiferromagnetic"}, "notes_on_the_results": {"notes": ["Spin–orbit coupling is added to the collinear state by second variation. In r²SCAN the spin moments within atomic spheres are Fe ±3.76, O ±0.12 μB. This calculation leaves out the U, so its moments and gap differ from the ground state's. Without spin–orbit coupling, and on a rough k-mesh, the gap is about 2.5 eV.", "The spins come out lying in the plane at right angles to c. Along c they cost 0.059 meV per magnetic atom more, so K = −0.099 MJ/m³. In our tests on insulators semilocal functionals have missed by as much as this K, so which direction is easiest is in some doubt.", "In meV per magnetic atom, the energy along a less that along c is made of −0.002 from spin–orbit coupling in second variation and −0.058 from the dipolar fields between the atoms (without a sample's shape). Half the change in each element's spin–orbit energy is Fe +0.004, P −0.001, O −0.005. That splits what two elements cause together equally between them, and would add up to the first part if second order were exact.", "Orbital moments are means over a site's atoms, projected on orthogonalised (Löwdin) atomic orbitals, in second variation, and positive where parallel to the atom's spin.", "The dipolar part is summed over the spin density of the run without spin–orbit coupling. It leaves out each atom's field on itself, taking an atom to be all the points that lie nearest to it. With touching spheres as the atoms, it would be −0.059 meV per magnetic atom, in place of −0.058.", "In its projected form, r²SCAN sees the spin density only along the direction that is being tested, so a tilt of the spins away from that direction has no exchange field. Symmetry lets the spins cant when they lie along some of these directions. The projected form leaves out the energy of that canting, which can exceed the whole anisotropy, and reverse its sign. Second variation in the multicollinear form, which includes canting but can also give an ion a false anisotropy, above all one of spin ½, would make the whole energy along a less that along c −0.055 meV per magnetic atom, in place of −0.059.", "The finest k-mesh has 200 points, with a smearing of 0.05 eV. The directions are compared by their free energies at that smearing. The PAW data and the cutoff, of 594 eV, are the defaults of the DFT code.", "The remaining notes are on the crystal's structure and ground state.", "The crystal lies 39 meV per atom above another structure of this formula, one from the Materials Project in space group P-1.", "Another structure of this formula, a measured one (COD 1518115) in space group P3_121, lies 23 meV per atom below the crystal."]}, "run_times": {"this_property": ["r²SCAN single point (36 atoms, 25 k-points, spin-polarised): 27 s on 8 vCPUs (Intel Xeon).", "NumPy and SciPy, dipolar sum over the spin density: 35 s on 8 vCPUs (Intel Xeon).", "r²SCAN single point with force-theorem magnetic anisotropy, continued from the converged state, 3 runs (36 atoms, 25 k-points, spin-polarised): from 82 s to 6.2 min (200-point k-mesh for the non-self-consistent bands) on 8 vCPUs (Intel Xeon), summing to 13 min.", "Together these used 1.9 vCPU-hours."]}}